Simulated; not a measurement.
{"formula": "ScFeGe", "space_group": "P-62m", "property": "surface energy and work function", "of": {"face": "(1 0 -1 0)", "termination": "Sc, with Ge at 0.50 Å beneath it as cut"}, "method": {"name": "r²SCAN on a slab", "program": "dft", "known_error": "In our r²SCAN tests on four faces of Fe and Ni, work functions were 0.25 to 1.0 eV too low, and Fe's mean surface energy matched measurement; other magnets' are untested."}, "notes": ["The slab was started in the crystal's magnetic order, and no other was tried at the face.", "The surface stress is rough: in our test on one face of a metal, it went from 0.8 to 1.9 N/m with the mesh and the thickness.", "The moments are sizes, for each element's outermost atoms, however deep those lie. Each is within a sphere whose radius is about 0.4 of its atom's shortest bond, so a change in that bond at the face changes the value by that alone.", "The slab is bare and stoichiometric. A learned potential (PET-OMat) chose its cut and starting positions, from which r²SCAN relaxed it. A reconstruction may have been missed, and no other thickness was tried.", "The remaining notes are on the crystal's structure and ground state.", "r²SCAN puts the magnetic metals Cr, Fe and Co too low in energy beside many of their compounds, so one that has been made can seem unstable, most of all where that element is among its competing phases.", "r²SCAN can give a metal moments that are too large, or that the real one lacks, and can choose the wrong order."], "caution": "The crystal's structure or ground state is in some doubt; see the notes after the results.", "structure": {"cell": {"a": 6.511, "c": 4.009}, "sites": [["Sc", "3f", 0.4222, 0, 0], ["Fe", "3g", 0.7787, 0, 0.5], ["Ge", "1a", 0, 0, 0], ["Ge", "2d", "1/3", "2/3", 0.5]], "relaxed_in": "r²SCAN", "starting_structure": "a calculated one from the Materials Project", "slab": {"atoms": 36, "thickness_A": 11.3, "surface_cell": {"a": 7.64, "b": 7.64, "gamma": 63.3}}}, "values": {"surface_energy_J_per_m2": 1.73, "work_function_eV": 3.14, "tensile_surface_stress_averaged_over_directions_N_per_m": 1.0, "outer_atoms_move_out_from_slab_middle_A": {"Sc": -0.15}, "moment_within_spheres_of_topmost_atoms_μB": {"Fe": 2.86}, "their_moment_within_spheres_in_the_crystal_μB": {"Fe": 2.75}}, "ground_state": {"method": "r²SCAN", "program": "dft", "energy_above_hull_meV_per_atom": 23, "magnetic_order": "antiferromagnetic"}, "notes_on_the_results": {"notes": ["The cut breaks 15.3 Sc–Fe (3.07 Å), 15.3 Sc–Ge (2.79 to 2.80 Å), 15.3 Sc–Sc (3.37 to 3.38 Å) and 7.7 Fe–Ge (2.61 to 2.62 Å) bonds per nm², for the two new faces together.", "The remaining notes are on the crystal's structure and ground state.", "Learned potentials relaxed some other structures of this formula and put them higher, and DFT didn't calculate them, so one may still be lower.", "In its magnetic order, a distortion shifts atoms by up to 0.01 Å, which is averaged out in the structure that is given."]}, "run_times": {"this_property": ["The learned potential PET-OMat, first guess at the structure, which DFT may not use (18 atoms): 7 s on 4 vCPUs (Intel Xeon).", "The learned potential PET-OMat, screening and relaxations of candidate slabs, 3 runs (at most 96 atoms): from 37 s (1 face) to 2.4 min (9 faces) on 16 vCPUs, summing to 4.3 min.", "r²SCAN relaxation in a fixed cell, 3 runs (spin-polarised, cell with vacuum, 5 steps): from 2.6 min (36 atoms, 25 k-points) to 8.2 min (54 atoms, 24 k-points) on 16 vCPUs (AMD EPYC), summing to 16 min.", "r²SCAN single point, 6 runs (spin-polarised): from 2.6 min (18 atoms, 832 k-points) to 5.5 min (54 atoms, 64 k-points, cell with vacuum) on 16 vCPUs (AMD EPYC), summing to 22 min.", "Together these used 11 vCPU-hours.", "These runs were for 3 cuts of its faces together."]}}